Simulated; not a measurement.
{"formula": "Zr4Zn2N", "space_group": "Fd-3m", "property": "pair of antisites", "of": {"defect": "Zn and Zr on each other's sites", "charge": 0}, "method": {"name": "r²SCAN supercell, relaxed in a fixed cell", "program": "dft", "known_error": "It wasn't checked against measurement; in our tests larger cells changed it by up to 0.52 eV, and may change it by more where the two atoms aren't neighbours or leave their sites."}, "notes": ["Two nearby atoms of unlike elements, from among Zn and Zr, were exchanged in a supercell of 56 atoms that repeats every 8.8 Å, and all atoms were relaxed in the fixed cell.", "An element's sites are numbered in the order in which the structure lists them."], "structure": {"origin_choice": 2, "cell": {"a": 12.442}, "sites": [["Zr", "16c", 0, 0, 0], ["Zr", "48f", 0.4432, 0.125, 0.125], ["Zn", "32e", 0.2132, 0.2132, 0.2132], ["N", "16d", 0.5, 0.5, 0.5]], "relaxed_in": "r²SCAN", "starting_structure": "a calculated one from the Alexandria database"}, "values": {"energy_to_exchange_two_nearby_atoms_eV": 1.0}, "ground_state": {"method": "r²SCAN", "program": "dft", "energy_above_hull_meV_per_atom": 28, "magnetic_order": "none"}, "notes_on_the_results": {"notes": ["The cheapest pair is Zn–Zr1 (2.73 Å), whose exchange takes 1.00 eV.", "The mean distance to the atoms that were nearest to each site goes from 2.79 to 2.89 Å with Zr on Zn's site (1 Zn and 5 Zr, which end at 2.77 to 3.03 Å) and from 2.73 to 2.62 Å with Zn on Zr1's site (1 Zr and 5 Zn, which end at 2.49 to 2.77 Å).", "A learned potential (PET-OMat) gave DFT its first guess, and found no other low minimum by pushing the atoms around this pair, leaving aside any in which it goes back. Further pairs were relaxed only with that potential, which puts Zn–Zr2 (2.86 Å) and Zn–Zr2 (3.26 Å) higher, though it can misrank them."]}, "run_times": {"this_property": ["The learned potential PET-OMat, relaxations of a supercell with an antisite pair (56 atoms, 3 defect positions): 27 s on 16 vCPUs (AMD EPYC).", "r²SCAN relaxation in a fixed cell (56 atoms, 25 k-points, 4 steps): 53 s on 16 vCPUs (AMD EPYC).", "r²SCAN relaxation in a fixed cell (56 atoms, 25 k-points, 4 steps): 5 s on one H100 GPU.", "r²SCAN single point, 2 runs (56 atoms): 5.8 min (25 k-points, spin-polarised) and 6.0 min (200 k-points) on 16 vCPUs.", "r²SCAN single point (56 atoms, 25 k-points, spin-polarised): 9 s on one H100 GPU.", "r²SCAN single point, 2 runs (28 atoms): 17 s (50 k-points) and 2.0 min (400 k-points) on 4 vCPUs (Intel Xeon).", "Together these used 3.6 vCPU-hours and 14 s of an H100.", "Its runs, timed or not, include those on the perfect crystal."]}}